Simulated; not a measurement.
{"formula": "K2SrCr2O8", "space_group": "R-3m", "property": "Seebeck coefficient against doping and temperature", "of": {"carriers": "holes"}, "method": {"name": "Boltzmann equation at a constant relaxation time, on HSE06's bands with spin–orbit coupling, as our own script fitted them to its levels and r²SCAN's", "program": "The DFT code and BoltzTraP2 26.3.1", "known_error": "In our only tests with gaps over 1 eV in r²SCAN, on three oxides and TiCoSb, whose gaps reach 2.2 eV, it fell short of all 14 measured coefficients, typically by a third."}, "notes": ["BoltzTraP2 interpolated the bands from 63 k-points that symmetry leaves distinct, and misses further points near the edges by about 1 meV.", "Each mass is that of one parabolic band with as many holes and the same conductivity or Seebeck coefficient.", "While one sign of carrier conducts, the coefficient depends on how the relaxation time changes with energy, and not on its length. The second set of values has scattering in proportion to the density of states, which in doped crystals missed measurements by more, nearly always falling short, and sometimes had the wrong sign.", "Doping only moves the Fermi level in the static crystal's bands, which is crude at 10²¹ per cm³. Phonon drag and polarons are left out, and whether the crystal can be so doped or so heated isn't calculated.", "The remaining notes are on the crystal's structure and ground state.", "In a chromate or an alkali metal's vanadate, the gap in r²SCAN can be too wide, as four were by 15 to 23% in our tests."], "caution": "Some of these results are doubtful; see the notes after them.", "structure": {"cell": {"a": 5.641, "c": 21.059}, "sites": [["K", "6c", 0, 0, 0.1986], ["Sr", "3a", 0, 0, 0], ["Cr", "6c", 0, 0, 0.4011], ["O", "6c", 0, 0, 0.3238], ["O", "18h", 0.1591, 0.8409, 0.5735]], "relaxed_in": "r²SCAN", "starting_structure": "a calculated one from the Materials Cloud three-dimensional crystals database, as copied in the data set Massive Atomic Diversity"}, "values": {"net_doping_per_cm3": [1e+18, 1e+19, 1e+20, 1e+21], "seebeck_coefficient_microvolt_per_K": {"300 K": [663, 465, 269, 102], "600 K": [755, 557, 360, 175], "900 K": [812, 614, 416, 224]}, "seebeck_coefficient_with_scattering_by_density_of_states_microvolt_per_K": {"300 K": [617, 419, 224, 46], "600 K": [692, 494, 297, 106], "900 K": [747, 548, 350, 156]}, "seebeck_coefficient_by_axis_microvolt_per_K": {"a": {"300 K": [663, 465, 269, 102], "600 K": [752, 554, 357, 171], "900 K": [808, 609, 412, 219]}, "c": {"300 K": [632, 435, 248, 188], "600 K": [891, 693, 499, 326], "900 K": [940, 742, 544, 345]}}, "conductivity_over_relaxation_time_1e18_per_ohm_m_s": {"300 K": [0.0098, 0.098, 0.97, 8.4], "600 K": [0.0074, 0.074, 0.73, 6.4], "900 K": [0.0052, 0.052, 0.51, 4.7]}, "conductivity_over_relaxation_time_by_axis_1e18_per_ohm_m_s": {"a": {"300 K": [0.015, 0.15, 1.4, 12], "600 K": [0.011, 0.11, 1.1, 9.4], "900 K": [0.0075, 0.075, 0.74, 6.7]}, "c": {"300 K": [0.00035, 0.0035, 0.032, 0.24], "600 K": [0.00041, 0.0041, 0.041, 0.46], "900 K": [0.00055, 0.0055, 0.055, 0.58]}}, "fermi_level_below_the_valence_band_top_eV": {"300 K": [-0.14, -0.08, -0.02, 0.08], "600 K": [-0.34, -0.22, -0.1, 0.04], "900 K": [-0.57, -0.39, -0.21, -0.02]}, "conductivity_mass_in_electron_masses": {"300 K": [2.9, 2.9, 2.9, 3.4], "600 K": [3.8, 3.8, 3.9, 4.4], "900 K": [5.4, 5.4, 5.5, 6.1]}, "seebeck_mass_in_electron_masses": {"300 K": [3.7, 3.7, 3.7, 3.7], "600 K": [3.8, 3.8, 3.8, 3.8], "900 K": [3.9, 3.9, 3.9, 3.9]}, "highest_power_factor_over_relaxation_time_1e10_W_per_m_K2_s": {"300 K": 9.5, "600 K": 20, "900 K": 23}, "doping_at_that_power_factor_per_cm3": {"300 K": 4e+20, "600 K": 1e+21, "900 K": 1e+21}, "seebeck_coefficient_at_that_power_factor_microvolt_per_K": {"300 K": 152, "600 K": 175, "900 K": 224}, "gap_of_these_bands_eV": 4.29}, "ground_state": {"method": "r²SCAN", "program": "dft", "energy_above_hull_meV_per_atom": 0, "magnetic_order": "none"}, "notes_on_the_results": {"notes": ["The bands are r²SCAN's, corrected by a fit to HSE06's own levels at 35 k-points. Near the edges the fit misses a point that is left out of it by about 1 meV, on average.", "The bands have a gap of 4.29 eV, against a gap of 3.14 eV in r²SCAN with spin–orbit coupling.", "Within 0.3 eV of their top, the valence bands have maxima at Γ (one valley), at the zone-boundary point k = (0, 0, 1.5) (one valley, 0.07 eV lower), at the zone-boundary point k = (0, 0, 1.5) (one valley, 0.22 eV lower), at the zone-boundary point k = (0, 0, 1.5) (one valley, 0.24 eV lower) and further off at other points. Here k is in the reciprocal axes of the conventional cell. Valleys with a barrier of under 15 meV between them count as one.", "The values without an axis are for grains of all orientations side by side. It can conduct under 5% as well along c as it does at best, so the coefficient there is of little use.", "The highest power factor is sought among the dopings of 10¹⁷ to 10²¹ per cm³ that give the coefficient the carriers' own sign, and leave the Fermi level within 0.5 eV of the gap. At 600 and 900 K it is still rising at one of those limits."]}, "run_times": {"this_property": ["r²SCAN+SOC single point with band energies, 4 runs (13 atoms, 4×4×4 k-mesh): from 8 s (bands at 5 k-points) to 16 s (bands at 67 k-points) on 16 vCPUs (AMD EPYC), summing to 43 s.", "Gaussian-process model of a hybrid's correction to the bands, 3 runs: 1 to 2 s each on 4 vCPUs (AMD EPYC), summing to 4 s.", "HSE06+SOC single point with band energies, 2 runs (13 atoms, 25 k-points, light settings): 59 s (bands at 12 k-points) and 87 s (bands at 18 k-points) on 16 vCPUs (AMD EPYC).", "BoltzTraP2, band interpolation and Boltzmann transport (13 atoms, 11 bands, 63 irreducible k-points): 5 s on 4 vCPUs (AMD EPYC).", "BoltzTraP2, band interpolation and search for valleys (13 atoms, 11 bands, 63 irreducible k-points): 3 s on 4 vCPUs (AMD EPYC).", "Together these used 51 vCPU-minutes."]}}